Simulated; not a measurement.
{"formula": "TiNbPdZn", "space_group": "P4mm", "property": "Bader charges", "method": {"name": "r²SCAN, with Bader's analysis of the density", "program": "our DFT code", "known_error": "In our tests on over 100 crystals, our DFT code's and VASP's mean charges of an element differed by 0.01 e in the median, and by about 0.3 e at most, in perchlorates, where our DFT code's match a calculation with all the electrons."}, "notes": ["A Bader charge is not an oxidation state: in a salt it's usually smaller, and in an alloy it also counts how the atoms share the space.", "Our own script averages the atoms' charges, and gives any maximum of the density on a bond between two like atoms of a non-metal or metalloid to those atoms.", "Electrons between the atoms, as in an electride, count as an atom's unless the density has a maximum there."], "caution": "The crystal's structure or ground state is in some doubt; see the notes after the results.", "values": {"mean_charges_e": {"Ti": 1.05, "Nb": -0.12, "Pd": -0.87, "Zn": -0.07}, "mean_basin_volumes_Å3": {"Ti": 11.7, "Nb": 19.5, "Pd": 18.3, "Zn": 13.8}}, "structure": {"cell": {"a": 2.821, "c": 7.947}, "sites": [["Ti", "1a", 0, 0, 0], ["Nb", "1b", 0.5, 0.5, 0.2797], ["Pd", "1b", 0.5, 0.5, 0.7602], ["Zn", "1a", 0, 0, 0.5404]], "relaxed_in": "r²SCAN", "starting_structure": "a calculated one from the Alexandria database"}, "ground_state": {"method": "r²SCAN", "program": "our DFT code", "energy_above_hull_meV_per_atom": 81, "magnetic_order": "ferromagnetic", "kind_of_order_is_decided_in_this_method": false}, "notes_on_the_results": {"notes": ["The remaining notes are on the crystal's structure and ground state.", "The magnetic order is undecided, since the lowest states are too close to rank with confidence. DFT often gives a metal weak moments that the real one lacks, so this one's may not be real."]}, "run_times": {"this_property": ["Our DFT code, r²SCAN single point with Bader charges (4 atoms, 3,456 k-points, spin-polarised): 96 s on 4 vCPUs (AMD EPYC)."]}}